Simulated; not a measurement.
{"formula": "C14H8Cl2N2O4", "space_group": "P-1", "property": "Bader charges", "method": {"name": "r²SCAN+rVV10, with Bader's analysis of the density", "program": "our DFT code", "known_error": "In our tests on over 100 crystals, our DFT code's and VASP's mean charges of an element differed by 0.01 e in the median, and by about 0.3 e at most, in perchlorates, where our DFT code's match a calculation with all the electrons."}, "notes": ["Sites are numbered by element in the order of the structure's list, and are given only where an element's atoms differ by 0.05 e or more.", "A Bader charge is not an oxidation state: in a salt it's usually smaller, and in an alloy it also counts how the atoms share the space.", "Our own script averages the atoms' charges, and gives any maximum of the density on a bond between two like atoms of a non-metal or metalloid to those atoms."], "caution": "The crystal's structure or ground state is in some doubt; see the notes after the results.", "structure": {"cell": {"a": 3.697, "b": 7.829, "c": 22.041, "alpha": 93.66, "beta": 96.64, "gamma": 91.14}, "sites": [["C", "2i", 0.0216, 0.047, 0.4385], ["C", "2i", 0.033, 0.945, 0.9374], ["C", "2i", 0.1165, 0.5988, 0.7712], ["C", "2i", 0.1359, 0.1685, 0.0245], ["C", "2i", 0.1448, 0.8395, 0.5194], ["C", "2i", 0.1731, 0.882, 0.461], ["C", "2i", 0.1693, 0.1197, 0.9649], ["C", "2i", 0.1844, 0.4607, 0.8058], ["C", "2i", 0.1801, 0.5924, 0.7091], ["C", "2i", 0.3208, 0.3107, 0.779], ["C", "2i", 0.3183, 0.4486, 0.6823], ["C", "2i", 0.4205, 0.9705, 0.2765], ["C", "2i", 0.3929, 0.3054, 0.7167], ["C", "2i", 0.4992, 0.9669, 0.2154], ["H", "2i", 0.0111, 0.713, 0.7925], ["H", "2i", 0.1329, 0.4646, 0.8533], ["H", "2i", 0.1188, 0.7007, 0.6817], ["H", "2i", 0.3157, 0.0839, 0.2983], ["H", "2i", 0.317, 0.1738, 0.8846], ["H", "2i", 0.3469, 0.8315, 0.3805], ["H", "2i", 0.37, 0.4419, 0.635], ["H", "2i", 0.4583, 0.0778, 0.1887], ["O", "2i", 0.045, 0.0753, 0.385], ["O", "2i", 0.0732, 0.909, 0.8837], ["O", "2i", 0.3314, 0.784, 0.4225], ["O", "2i", 0.3216, 0.2196, 0.9295], ["N", "2i", 0.3804, 0.1712, 0.812], ["N", "2i", 0.4686, 0.8369, 0.3095], ["Cl", "2i", 0.2885, 0.3664, 0.0556], ["Cl", "2i", 0.3102, 0.6517, 0.5452]], "relaxed_in": "r²SCAN+rVV10", "starting_structure": "a measured one from the Crystallography Open Database"}, "values": {"mean_charges_e": {"C": 0.41, "H": 0.24, "O": -1.19, "N": -1.29, "Cl": -0.18}, "charges_of_unlike_sites_e": {"C1": 1.03, "C2": 1.02, "C3": -0.03, "C4": 0.11, "C5": 0.11, "C6": 0.7, "C7": 0.7, "C8": -0.02, "C9": -0.04, "C10": 0.49, "C11": -0.01, "C12": 0.6, "C13": 0.49, "C14": 0.6, "H1": 0.09, "H2": 0.1, "H3": 0.1, "H4": 0.12, "H5": 0.65, "H6": 0.65, "H7": 0.1, "H8": 0.13, "O1": -1.16, "O2": -1.16, "O3": -1.21, "O4": -1.21}, "mean_basin_volumes_Å3": {"C": 8.9, "H": 4.9, "O": 16.5, "N": 13.9, "Cl": 28.8}}, "ground_state": {"method": "r²SCAN+rVV10", "program": "our DFT code", "energy_above_hull_meV_per_atom": 333, "magnetic_order": "none"}, "notes_on_the_results": {"notes": ["The remaining notes are on the crystal's structure and ground state.", "In our tests on crystals of molecules, so narrow a gap in r²SCAN+rVV10 was typically 25 to 40% narrower than HSE06's, which may itself be too narrow."]}, "run_times": {"this_property": ["Our DFT code, r²SCAN+rVV10 single point with Bader charges (60 atoms, 72 k-points): 23 s on 16 vCPUs (AMD EPYC)."]}}